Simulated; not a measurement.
{"formula": "CaScF5", "space_group": "C2/c", "property": "Bader charges", "method": {"name": "r²SCAN, with Bader's analysis of the density", "program": "our DFT code", "known_error": "In our tests on over 100 crystals, our DFT code's and VASP's mean charges of an element differed by 0.01 e in the median, and by about 0.3 e at most, in perchlorates, where our DFT code's match a calculation with all the electrons."}, "notes": ["A Bader charge is not an oxidation state: in a salt it's usually smaller, and in an alloy it also counts how the atoms share the space.", "Our own script averages the atoms' charges, and gives any maximum of the density on a bond between two like atoms of a non-metal or metalloid to those atoms.", "The remaining notes are on the crystal's structure and ground state.", "The gap of a halide in r²SCAN is typically 25 to 35% too narrow, by our tests."], "structure": {"cell": {"a": 9.204, "b": 6.637, "c": 7.815, "beta": 115.09}, "sites": [["Ca", "4e", 0, 0.4581, 0.25], ["Sc", "4a", 0, 0, 0], ["F", "4e", 0, 0.0909, 0.25], ["F", "8f", 0.0122, 0.3008, 0.9672], ["F", "8f", 0.236, 0.0239, 0.6225]], "relaxed_in": "r²SCAN", "starting_structure": "a calculated one from the Alexandria database"}, "values": {"mean_charges_e": {"Ca": 1.72, "Sc": 2.26, "F": -0.79}, "mean_basin_volumes_Å3": {"Ca": 11.9, "Sc": 8.1, "F": 17.2}}, "ground_state": {"method": "r²SCAN", "program": "our DFT code", "energy_above_hull_meV_per_atom": 35, "magnetic_order": "none"}, "run_times": {"this_property": ["Our DFT code, r²SCAN single point with Bader charges (14 atoms, 192 k-points): 19 s on 4 vCPUs (AMD EPYC)."]}}